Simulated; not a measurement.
{"material": "BiSc₀.₇₅Y₀.₂₅O₃/La₀.₅Bi₀.₅ScO₃ on CaZr₀.₇₅Ti₀.₂₅O₃(001)", "family": "junctions of perovskite oxides", "design": {"substrate": "CaZr0.75Ti0.25O3", "face": "001", "first": "BiSc0.75Y0.25O3", "second": "La0.5Bi0.5ScO3"}, "junction": "BiSc₀.₇₅Y₀.₂₅O₃/La₀.₅Bi₀.₅ScO₃ on CaZr₀.₇₅Ti₀.₂₅O₃(001)", "structure": "perovskite", "substrate": "CaZr₀.₇₅Ti₀.₂₅O₃", "face": "(001)", "method": {"program": "dft", "version": "0.2.0 for most permittivities and relaxations of superlattices", "settings": "PAW at 520 eV. Each layer is relaxed in r²SCAN as a strained bulk crystal. Its band edges are those of a dielectric-dependent hybrid, which is PBE0 with its share of exact exchange set once to the inverse of the layer's electronic permittivity in r²SCAN. r²SCAN adds the shifts from a finer k-mesh and from spin–orbit coupling. The potentials at the atoms of an r²SCAN superlattice line up the two layers, whose middles are held while the interfaces relax, and the barriers are the mean of its two interfaces'."}, "check_against_measurements": {"summary": "The barrier for holes was compared with five measured junctions (Schafranek et al., 2011; Treske et al., 2015; Baniecki et al., 2017; Kim et al., 2019; Hoffmann et al., 2026), which are too few for a verdict. Two of the five are photoemission values that their authors think 0.3 and 0.4 eV too small, and two more junctions were left out since laboratories disagree. Its mean error was 0.58 eV in a value, more than the measured values' mean size of 0.34 eV, and 0.43 eV in a change between two junctions, which beats predicting no change (0.73 eV) only through one of the five. Two barriers calculated as 1.1 eV were measured as 0.16 and 0.30 eV, and one calculated as −0.54 eV as 0.15 eV. HSE06, which hadn't been chosen beforehand, did better on the same five, with 0.37 eV in a value and 0.16 eV in a change. The barrier for electrons did worse than predicting no change, with a mean error of 1.2 eV on six junctions, whose values were derived from valence offsets and gaps, or from tunnelling fits that their authors call underestimates (Kim et al., 2017 and 2019; Cho et al., 2021). Alloys and the gaps are unchecked.", "properties": {"barrier for holes": {"bar": "missed, with too few cases, an error in a change of 0.43 eV, against a bar of 0.35 and 0.73 for predicting no change, and an error in a value of 0.58 eV, against a bar of 0.17", "least_change_taken_as_resolved": "0.75 eV"}}, "failed": {"barrier for electrons": "an error in a change of 0.83 eV, against a bar of 0.13 and 0.27 for predicting no change"}}, "warnings": "An alloy is one small ordered cell, the interfaces are undoped, and the atoms don't vibrate. Whether a layer could be grown, or would relax its strain, separate or take another structure, is untested. Each bulk layer keeps a centre of inversion, so a ferroelectric is calculated unpolarised. The superlattice's free planes can polarise. In five junctions with a titanate, barring their moves in the plane changed the r²SCAN line-up by up to 0.05 eV. Relaxed in the DFT code's r²SCAN, eleven alloys' lattice constants lay from 0.1% below to 0.8% above the interpolated ones, so an alloy's strains can be out by that much. Two B cations in equal amounts are in rock-salt order, whose gap may be far from a random alloy's. The layers share an AO plane at one interface and a BO₂ plane at the other, and the barriers are the mean of the two. Those planes leave no charge even where the cations' valences differ, so any electron gas is left out.", "definitions": "The barrier for electrons is the second layer's conduction edge less the first's, and that for holes is the first's valence edge less the second's. Of the four methods, the last is the result, and the only one that the check against measurements speaks of. The substrate only sets the lattice in the plane. Strain is positive under tension, against a lattice that in an alloy is interpolated linearly between calculated ones.", "barriers_from_the_first_layer_into_the_second_eV": {"r²SCAN": {"electrons": 0.129, "holes": 0.069}, "HSE06": {"electrons": 0.191, "holes": 0.087}, "dielectric-dependent hybrid": {"electrons": 0.233, "holes": 0.142}, "that hybrid with spin–orbit coupling": {"electrons": 0.054, "holes": 0.119}}, "calculated_alignment": "between straddling and staggered, as one barrier is under 0.1 eV", "layers": [{"material": "BiSc₀.₇₅Y₀.₂₅O₃", "is_an_ordered_model_of_an_alloy": true, "strains_along_the_cell_vectors_in_the_plane_percent": [-2.81, -2.81], "principal_strains_in_the_plane_percent": [-2.81, -2.81], "strain_along_the_growth_percent": 2.87, "mean_bonds_A": {"Sc–O": 2.114, "Y–O": 2.228}, "mean_B_O_B_angles_degrees": {"in the plane": 139.9, "across the plane": 143.7}, "electronic_permittivity_r2scan": 5.85, "share_of_exact_exchange": 0.171, "orbitals_of_the_edges_r2scan": {"valence": {"O 2p": 0.741, "Sc 3d": 0.025, "Bi 6s": 0.206, "Bi 6p": 0.015}, "conduction": {"O 2s": 0.13, "O 2p": 0.119, "Sc 4s": 0.008, "Sc 3d": 0.18, "Y 5s": 0.009, "Y 4d": 0.046, "Bi 6p": 0.502}}, "gap_eV": {"r²SCAN": 3.304, "HSE06": 3.939, "dielectric-dependent hybrid": 4.089, "that hybrid with spin–orbit coupling": 3.616}, "structure_before_relaxing_A": {"symbols": ["O", "O", "O", "O", "O", "O", "O", "O", "O", "O", "O", "O", "Sc", "Sc", "Sc", "Y", "Bi", "Bi", "Bi", "Bi"], "cell": [[5.604, 0.0, 0.0], [0.0, 5.604, 0.0], [0.0, 0.0, 8.294622]], "positions": [[1.2609, 1.5411, -0.207375], [4.0629, 1.2609, 0.207375], [1.5411, 4.3431, -0.207375], [4.3431, 4.0629, 0.207375], [0.280188, 0.0, 2.073656], [2.521812, 2.802, 2.073656], [1.2609, 1.5411, 4.354686], [4.0629, 1.2609, 3.939937], [1.5411, 4.3431, 4.354686], [4.3431, 4.0629, 3.939937], [-0.280188, 0.0, 6.220967], [3.082188, 2.802, 6.220967], [0.0, 0.0, 0.0], [2.802, 2.802, 0.0], [0.0, 0.0, 4.147311], [2.802, 2.802, 4.147311], [2.802, 0.0, 2.073656], [0.0, 2.802, 2.073656], [2.802, 0.0, 6.220967], [0.0, 2.802, 6.220967]]}, "structure_after_relaxing_A": {"symbols": ["O", "O", "O", "O", "O", "O", "O", "O", "O", "O", "O", "O", "Sc", "Sc", "Sc", "Y", "Bi", "Bi", "Bi", "Bi"], "cell": [[5.604, 0.0, 0.0], [0.0, 5.604, 0.0], [-0.017968, -0.005134, 8.38792]], "positions": [[1.038426, 1.713774, 7.914714], [3.846844, 1.064207, 0.453207], [1.739188, 4.53466, 7.934712], [4.547607, 3.885092, 0.473205], [0.659755, 0.183937, 2.078782], [2.131825, 2.95862, 2.015902], [0.916514, 1.742955, 4.713616], [3.869278, 0.985433, 3.611879], [1.716755, 4.613433, 4.776041], [4.669518, 3.855912, 3.674304], [4.926278, -0.189071, 6.309138], [3.454208, 2.640246, 6.372018], [-0.0, 0.0, 0.0], [2.802, 2.802, 0.0], [-0.008984, -0.002567, 4.19396], [2.793016, 2.799433, 4.19396], [2.86997, -0.197626, 2.015577], [-0.060244, 2.582611, 2.055342], [2.716062, 0.192492, 6.372343], [0.042276, 3.016255, 6.332578]]}}, {"material": "La₀.₅Bi₀.₅ScO₃", "is_an_ordered_model_of_an_alloy": true, "strains_along_the_cell_vectors_in_the_plane_percent": [-1.94, -1.94], "principal_strains_in_the_plane_percent": [-1.94, -1.94], "strain_along_the_growth_percent": 1.95, "mean_bonds_A": {"Sc–O": 2.097}, "mean_B_O_B_angles_degrees": {"in the plane": 145.3, "across the plane": 148.8}, "electronic_permittivity_r2scan": 5.34, "share_of_exact_exchange": 0.187, "orbitals_of_the_edges_r2scan": {"valence": {"O 2p": 0.788, "La 5d": 0.007, "La 4f": 0.01, "Bi 6s": 0.174, "Bi 6p": 0.013}, "conduction": {"O 2s": 0.062, "O 2p": 0.144, "Sc 3d": 0.202, "La 5d": 0.021, "La 4f": 0.028, "Bi 6p": 0.528}}, "gap_eV": {"r²SCAN": 3.502, "HSE06": 4.217, "dielectric-dependent hybrid": 4.464, "that hybrid with spin–orbit coupling": 3.789}, "structure_before_relaxing_A": {"symbols": ["O", "O", "O", "O", "O", "O", "O", "O", "O", "O", "O", "O", "Sc", "Sc", "Sc", "Sc", "La", "Bi", "La", "Bi"], "cell": [[5.604, 0.0, 0.0], [0.0, 5.604, 0.0], [0.0, 0.0, 8.177672]], "positions": [[1.2609, 1.5411, -0.204448], [4.0629, 1.2609, 0.204448], [1.5411, 4.3431, -0.204448], [4.3431, 4.0629, 0.204448], [0.280192, 0.0, 2.044418], [2.521808, 2.802, 2.044418], [1.2609, 1.5411, 4.293284], [4.0629, 1.2609, 3.884389], [1.5411, 4.3431, 4.293284], [4.3431, 4.0629, 3.884389], [-0.280192, 0.0, 6.133254], [3.082192, 2.802, 6.133254], [0.0, 0.0, 0.0], [2.802, 2.802, 0.0], [0.0, 0.0, 4.088836], [2.802, 2.802, 4.088836], [2.802, 0.0, 2.044418], [0.0, 2.802, 2.044418], [2.802, 0.0, 6.133254], [0.0, 2.802, 6.133254]]}, "structure_after_relaxing_A": {"symbols": ["O", "O", "O", "O", "O", "O", "O", "O", "O", "O", "O", "O", "Sc", "Sc", "Sc", "Sc", "La", "Bi", "La", "Bi"], "cell": [[5.604, 0.0, 0.0], [0.0, 5.604, 0.0], [0.0, 0.0, 8.239603]], "positions": [[1.105566, 1.699277, 7.728463], [3.865929, 1.076341, 0.340917], [1.738071, 4.527659, 7.898686], [4.498434, 3.904723, 0.51114], [0.507535, 0.175961, 2.059901], [2.197648, 2.917308, 2.059901], [1.105566, 1.699277, 4.630942], [3.865929, 1.076341, 3.778884], [1.738071, 4.527659, 4.460718], [4.498434, 3.904723, 3.608661], [5.096465, -0.175961, 6.179702], [3.406352, 2.686692, 6.179702], [0.0, -0.0, -0.0], [2.802, 2.802, -0.0], [0.0, -0.0, 4.119801], [2.802, 2.802, 4.119801], [2.851652, -0.214816, 2.059901], [-0.057033, 2.617984, 2.059901], [2.752348, 0.214816, 6.179702], [0.057033, 2.986016, 6.179702]]}}], "superlattice": {"thicknesses_A": {"BiSc₀.₇₅Y₀.₂₅O₃": 23.1, "La₀.₅Bi₀.₅ScO₃": 26.8}, "atoms_held": [1, 3, 6, 8, 11, 14, 17, 20, 23, 26, 29, 31, 34, 36, 39, 42, 45, 48, 51, 53, 56, 59, 63, 66, 70, 73, 76, 79, 82, 85, 89, 92, 95, 98, 102, 105, 108, 111, 115, 118], "structure_before_relaxing_A": {"symbols": ["O", "O", "O", "O", "O", "O", "O", "O", "O", "O", "O", "O", "O", "O", "O", "O", "O", "O", "O", "O", "O", "O", "O", "O", "O", "O", "O", "O", "O", "O", "O", "O", "O", "Sc", "Sc", "Sc", "Sc", "Sc", "Sc", "Sc", "Sc", "Y", "Y", "Y", "Bi", "Bi", "Bi", "Bi", "Bi", "Bi", "Bi", "Bi", "Bi", "Bi", "Bi", "O", "O", "O", "O", "O", "O", "O", "O", "O", "O", "O", "O", "O", "O", "O", "O", "O", "O", "O", "O", "O", "O", "O", "O", "O", "O", "O", "O", "O", "O", "O", "O", "O", "O", "O", "O", "O", "O", "O", "Sc", "Sc", "Sc", "Sc", "Sc", "Sc", "Sc", "Sc", "Sc", "Sc", "Sc", "Sc", "Sc", "La", "La", "La", "Bi", "Bi", "Bi", "La", "La", "La", "La", "Bi", "Bi", "Bi"], "cell": [[5.604, 0.0, 0.0], [0.0, 5.604, 0.0], [-0.049412, -0.014118, 49.84549]], "positions": [[1.006982, 1.704789, 49.372284], [1.038426, 1.713774, 7.914714], [1.020458, 1.70864, 16.302634], [3.828876, 1.059073, 8.841127], [3.810908, 1.053939, 17.229047], [1.707744, 4.525675, 49.392282], [1.739188, 4.53466, 7.934712], [1.72122, 4.529526, 16.322632], [4.529639, 3.879958, 8.861125], [4.511671, 3.874824, 17.249045], [0.659755, 0.183937, 2.078782], [0.641787, 0.178803, 10.466702], [0.623819, 0.173669, 18.854622], [2.131825, 2.95862, 2.015902], [2.113857, 2.953486, 10.403822], [2.095889, 2.948352, 18.791742], [0.916514, 1.742955, 4.713616], [0.898546, 1.737821, 13.101536], [0.880578, 1.732687, 21.489456], [3.869278, 0.985433, 3.611879], [3.85131, 0.980299, 11.999799], [3.833342, 0.975165, 20.387719], [1.716755, 4.613433, 4.776041], [1.698787, 4.608299, 13.163961], [1.680819, 4.603165, 21.551881], [4.669518, 3.855912, 3.674304], [4.65155, 3.850778, 12.062224], [4.633582, 3.845644, 20.450144], [4.926278, 5.414929, 6.309138], [4.90831, 5.409795, 14.697058], [3.454208, 2.640246, 6.372018], [3.43624, 2.635112, 14.759938], [3.418272, 2.629978, 23.147858], [-0.0, -0.0, 0.0], [5.586032, 5.598866, 8.38792], [5.568064, 5.593732, 16.77584], [2.784032, 2.796866, 8.38792], [2.766064, 2.791732, 16.77584], [5.595016, 5.601433, 4.19396], [5.577048, 5.596299, 12.58188], [5.55908, 5.591165, 20.9698], [2.793016, 2.799433, 4.19396], [2.775048, 2.794299, 12.58188], [2.75708, 2.789165, 20.9698], [2.86997, 5.406374, 2.015577], [2.852002, 5.40124, 10.403497], [2.834034, 5.396106, 18.791417], [5.543756, 2.582611, 2.055342], [5.525788, 2.577477, 10.443262], [5.50782, 2.572343, 18.831182], [2.716062, 0.192492, 6.372343], [2.698094, 0.187358, 14.760263], [0.042276, 3.016255, 6.332578], [0.024308, 3.011121, 14.720498], [0.00634, 3.005987, 23.108418], [1.056154, 1.685159, 24.615541], [1.056154, 1.685158, 32.855144], [1.056154, 1.685159, 41.094747], [3.816517, 1.062222, 25.467598], [3.816517, 1.062222, 33.707201], [3.816517, 1.062222, 41.946804], [3.865929, 1.076341, 0.340917], [1.688659, 4.51354, 24.785764], [1.688659, 4.51354, 33.025367], [1.688659, 4.51354, 41.26497], [4.449022, 3.890605, 25.637821], [4.449022, 3.890605, 33.877424], [4.449022, 3.890605, 42.117027], [4.498434, 3.904723, 0.51114], [0.458123, 0.161843, 27.186582], [0.458123, 0.161843, 35.426185], [0.458123, 0.161843, 43.665788], [2.148236, 2.903189, 27.186582], [2.148236, 2.90319, 35.426185], [2.148236, 2.90319, 43.665788], [1.056154, 1.685158, 29.757623], [1.056154, 1.685158, 37.997226], [1.056154, 1.685158, 46.236829], [3.816517, 1.062222, 28.905565], [3.816517, 1.062222, 37.145168], [3.816517, 1.062222, 45.384771], [1.688659, 4.51354, 29.587399], [1.688659, 4.51354, 37.827002], [1.688659, 4.51354, 46.066605], [4.449022, 3.890605, 28.735342], [4.449022, 3.890605, 36.974945], [4.449022, 3.890605, 45.214548], [5.047053, 5.41392, 23.06678], [5.047053, 5.413921, 31.306383], [5.047053, 5.413921, 39.545986], [5.047053, 5.413921, 47.785589], [3.35694, 2.672574, 31.306383], [3.35694, 2.672574, 39.545986], [3.35694, 2.672574, 47.785589], [5.554588, 5.589882, 25.126681], [5.554588, 5.589882, 33.366284], [5.554588, 5.589882, 41.605887], [2.752588, 2.787882, 25.126681], [2.752588, 2.787882, 33.366284], [2.752588, 2.787882, 41.605887], [2.802, 2.802, 0.0], [5.554588, 5.589882, 29.246482], [5.554588, 5.589882, 37.486085], [5.554588, 5.589882, 45.725688], [2.752588, 2.787882, 29.246482], [2.752588, 2.787882, 37.486085], [2.752588, 2.787882, 45.725688], [2.80224, 5.375066, 27.186582], [2.80224, 5.375066, 35.426185], [2.80224, 5.375066, 43.665788], [5.497555, 2.603866, 27.186582], [5.497555, 2.603866, 35.426185], [5.497555, 2.603866, 43.665788], [2.702936, 0.200698, 23.06678], [2.702936, 0.200698, 31.306383], [2.702936, 0.200698, 39.545986], [2.702936, 0.200698, 47.785589], [0.007621, 2.971897, 31.306383], [0.007621, 2.971898, 39.545986], [0.007621, 2.971898, 47.785589]]}, "structure_after_relaxing_A": {"symbols": ["O", "O", "O", "O", "O", "O", "O", "O", "O", "O", "O", "O", "O", "O", "O", "O", "O", "O", "O", "O", "O", "O", "O", "O", "O", "O", "O", "O", "O", "O", "O", "O", "O", "Sc", "Sc", "Sc", "Sc", "Sc", "Sc", "Sc", "Sc", "Y", "Y", "Y", "Bi", "Bi", "Bi", "Bi", "Bi", "Bi", "Bi", "Bi", "Bi", "Bi", "Bi", "O", "O", "O", "O", "O", "O", "O", "O", "O", "O", "O", "O", "O", "O", "O", "O", "O", "O", "O", "O", "O", "O", "O", "O", "O", "O", "O", "O", "O", "O", "O", "O", "O", "O", "O", "O", "O", "O", "O", "Sc", "Sc", "Sc", "Sc", "Sc", "Sc", "Sc", "Sc", "Sc", "Sc", "Sc", "Sc", "Sc", "La", "La", "La", "Bi", "Bi", "Bi", "La", "La", "La", "La", "Bi", "Bi", "Bi"], "cell": [[5.604, 0.0, 0.0], [0.0, 5.604, 0.0], [-0.049412, -0.014118, 49.84549]], "positions": [[1.051044, 1.670449, 49.320297], [1.038426, 1.713774, 7.914714], [1.021369, 1.709145, 16.298149], [3.828876, 1.059073, 8.841127], [3.811922, 1.053266, 17.236032], [1.665137, 4.48719, 49.435531], [1.739188, 4.53466, 7.934712], [1.720693, 4.527288, 16.315203], [4.529639, 3.879958, 8.861125], [4.526457, 3.866787, 17.22949], [0.665838, 0.196637, 2.089223], [0.641787, 0.178803, 10.466702], [0.626461, 0.185757, 18.837849], [2.128899, 2.936246, 2.025818], [2.113857, 2.953486, 10.403822], [2.099657, 2.936874, 18.765004], [0.924561, 1.736991, 4.718374], [0.898546, 1.737821, 13.101536], [0.986073, 1.666594, 21.567982], [3.876955, 0.985684, 3.591519], [3.85131, 0.980299, 11.999799], [3.806823, 0.928428, 20.452881], [1.715974, 4.606695, 4.784385], [1.698787, 4.608299, 13.163961], [1.672486, 4.574275, 21.453832], [4.685831, 3.844706, 3.676627], [4.65155, 3.850778, 12.062224], [4.674706, 3.809913, 20.446671], [4.925646, 5.414595, 6.308016], [4.90831, 5.409795, 14.697058], [3.45604, 2.639402, 6.372736], [3.43624, 2.635112, 14.759938], [3.405392, 2.633191, 23.116039], [0.019467, -0.018902, -0.001984], [5.586032, 5.598866, 8.38792], [5.567215, 5.595178, 16.767736], [2.784032, 2.796866, 8.38792], [2.771382, 2.792805, 16.762627], [5.597473, 5.600546, 4.195472], [5.577048, 5.596299, 12.58188], [5.577187, 5.577071, 20.980132], [2.79785, 2.798662, 4.193668], [2.775048, 2.794299, 12.58188], [2.772343, 2.807367, 20.927236], [2.865826, 5.414239, 1.987149], [2.852002, 5.40124, 10.403497], [2.820918, 5.404719, 18.810023], [5.541172, 2.577846, 2.057788], [5.525788, 2.577477, 10.443262], [5.517779, 2.57555, 18.79236], [2.713894, 0.191559, 6.373498], [2.698094, 0.187358, 14.760263], [0.04534, 3.016369, 6.330183], [0.024308, 3.011121, 14.720498], [0.026338, 2.991041, 23.095359], [1.064867, 1.675175, 24.64945], [1.056154, 1.685158, 32.855144], [1.056268, 1.686078, 41.095544], [3.821386, 1.065902, 25.517917], [3.816517, 1.062222, 33.707201], [3.816643, 1.063473, 41.946267], [3.823682, 1.039399, 0.394644], [1.68031, 4.507296, 24.823911], [1.688659, 4.51354, 33.025367], [1.689578, 4.515511, 41.267773], [4.440646, 3.899035, 25.670256], [4.449022, 3.890605, 33.877424], [4.449155, 3.89145, 42.118363], [4.54554, 3.863041, 0.441601], [0.451543, 0.16348, 27.203671], [0.458123, 0.161843, 35.426185], [0.454488, 0.165204, 43.666548], [2.14934, 2.898376, 27.210948], [2.148236, 2.90319, 35.426185], [2.148981, 2.902953, 43.665557], [1.054626, 1.684089, 29.765125], [1.056154, 1.685158, 37.997226], [1.059098, 1.68506, 46.232589], [3.815778, 1.060318, 28.926544], [3.816517, 1.062222, 37.145168], [3.814945, 1.064494, 45.383228], [1.687406, 4.512709, 29.598437], [1.688659, 4.51354, 37.827002], [1.686233, 4.515212, 46.057507], [4.450719, 3.885674, 28.759997], [4.449022, 3.890605, 36.974945], [4.444181, 3.896039, 45.218424], [5.003419, 5.4191, 23.059818], [5.046803, 5.413651, 31.315068], [5.047053, 5.413921, 39.545986], [5.043271, 5.438716, 47.796568], [3.355322, 2.673567, 31.315731], [3.35694, 2.672574, 39.545986], [3.355885, 2.652568, 47.795249], [5.540179, 5.590489, 25.142798], [5.554588, 5.589882, 33.366284], [5.553883, 5.591282, 41.605511], [2.760331, 2.786363, 25.163842], [2.752588, 2.787882, 33.366284], [2.753025, 2.788713, 41.605325], [2.783978, 2.817676, 0.005912], [5.552415, 5.588022, 29.259584], [5.554588, 5.589882, 37.486085], [5.553095, 5.594173, 45.725725], [2.752752, 2.786457, 29.262548], [2.752588, 2.787882, 37.486085], [2.750262, 2.790085, 45.723978], [2.793396, 5.372845, 27.215631], [2.80224, 5.375066, 35.426185], [2.800208, 5.376599, 43.662722], [5.498345, 2.597456, 27.207832], [5.497555, 2.603866, 35.426185], [5.497572, 2.606824, 43.669375], [2.677803, 0.212528, 23.136085], [2.704336, 0.201375, 31.31389], [2.702936, 0.200698, 39.545986], [2.699694, 0.208932, 47.759439], [0.006431, 2.973387, 31.310211], [0.007621, 2.971898, 39.545986], [0.00413, 2.974643, 47.796815]]}}, "run_times": ["r²SCAN relaxation of a strained layer in the DFT code, 4 runs (20 atoms): 53 to 105 s each on 16 vCPUs (AMD EPYC, Intel Xeon).", "r²SCAN bands and permittivity of a strained layer in the DFT code, 2 runs (20 atoms): 77 to 184 s each on 16 vCPUs (AMD EPYC, Intel Xeon).", "r²SCAN, HSE06, dielectric-dependent hybrid and spin–orbit levels of a strained layer in the DFT code, 2 runs (20 atoms): 244 to 261 s each on 16 vCPUs (Intel Xeon).", "r²SCAN relaxation of the superlattice (120 atoms): 245 s on 16 vCPUs (Intel Xeon)."]}